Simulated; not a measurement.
{"formula": "LuVO4", "space_group": "I4_1/a", "property": "Seebeck coefficient against doping and temperature", "of": {"carriers": "electrons"}, "method": {"name": "Boltzmann equation at a constant relaxation time, on r²SCAN's bands with spin–orbit coupling", "program": "The DFT code and BoltzTraP2 26.3.1"}, "notes": ["BoltzTraP2 interpolated the bands from 104 k-points that symmetry leaves distinct, and misses further points near the edges by about 1 meV.", "Each mass is that of one parabolic band with as many electrons and the same conductivity or Seebeck coefficient.", "The values without an axis are for grains of all orientations side by side.", "While one sign of carrier conducts, the coefficient depends on how the relaxation time changes with energy, and not on its length. The second set of values has scattering in proportion to the density of states, which in doped crystals missed measurements by more, nearly always falling short, and sometimes had the wrong sign.", "Doping only moves the Fermi level in the static crystal's bands, which is crude at 10²¹ per cm³. Phonon drag and polarons are left out, and whether the crystal can be so doped or so heated isn't calculated.", "The remaining notes are on the crystal's structure and ground state.", "A real form can lie above another if it is made at high pressure or temperature. DFT can also misrank two forms, as r²SCAN puts rutile above anatase, and hcp Co above bcc.", "In our tests on thirteen oxides of pentavalent V, the gap in r²SCAN was from 13% narrower than the measured one to 30% wider, and more often wider."], "caution": "Some of these results are doubtful; see the notes after them.", "structure": {"origin_choice": 2, "cell": {"a": 4.97, "c": 10.992}, "sites": [["Lu", "4a", 0, 0.25, 0.125], ["V", "4b", 0, 0.25, 0.625], ["O", "16f", 0.1502, 0.006, 0.2938]], "relaxed_in": "r²SCAN", "starting_structure": "a calculated one from the Materials Project"}, "values": {"net_doping_per_cm3": [1e+18, 1e+19, 1e+20, 1e+21], "seebeck_coefficient_microvolt_per_K": {"300 K": [-618, -421, -229, -81], "600 K": [-724, -526, -331, -159], "900 K": [-791, -592, -396, -210]}, "seebeck_coefficient_with_scattering_by_density_of_states_microvolt_per_K": {"300 K": [-560, -363, -175, -28], "600 K": [-651, -453, -257, -79], "900 K": [-712, -513, -316, -128]}, "seebeck_coefficient_by_axis_microvolt_per_K": {"a": {"300 K": [-619, -421, -229, -83], "600 K": [-726, -528, -332, -161], "900 K": [-792, -594, -396, -210]}, "c": {"300 K": [-616, -419, -226, -69], "600 K": [-712, -514, -318, -144], "900 K": [-783, -585, -388, -205]}}, "conductivity_over_relaxation_time_1e18_per_ohm_m_s": {"300 K": [0.011, 0.11, 1.1, 8.9], "600 K": [0.0086, 0.086, 0.85, 7.1], "900 K": [0.0063, 0.063, 0.62, 5.5]}, "conductivity_over_relaxation_time_by_axis_1e18_per_ohm_m_s": {"a": {"300 K": [0.014, 0.14, 1.4, 12], "600 K": [0.011, 0.11, 1.1, 9.5], "900 K": [0.0083, 0.083, 0.82, 7.4]}, "c": {"300 K": [0.0044, 0.044, 0.43, 3.4], "600 K": [0.0033, 0.032, 0.32, 2.5], "900 K": [0.0023, 0.023, 0.22, 1.9]}}, "fermi_level_above_the_conduction_band_bottom_eV": {"300 K": [-0.12, -0.06, 0.0, 0.12], "600 K": [-0.31, -0.19, -0.07, 0.08], "900 K": [-0.53, -0.35, -0.17, 0.02]}, "conductivity_mass_in_electron_masses": {"300 K": [2.5, 2.5, 2.6, 3.1], "600 K": [3.3, 3.3, 3.3, 3.9], "900 K": [4.5, 4.5, 4.5, 5.1]}, "seebeck_mass_in_electron_masses": {"300 K": [2.6, 2.6, 2.6, 2.8], "600 K": [3.0, 3.0, 3.0, 3.3], "900 K": [3.3, 3.3, 3.4, 3.5]}, "highest_power_factor_over_relaxation_time_1e10_W_per_m_K2_s": {"300 K": 6.8, "600 K": 18, "900 K": 24}, "doping_at_that_power_factor_per_cm3": {"300 K": 3e+20, "600 K": 1e+21, "900 K": 1e+21}, "seebeck_coefficient_at_that_power_factor_microvolt_per_K": {"300 K": -142, "600 K": -159, "900 K": -210}, "gap_of_these_bands_eV": 2.93}, "ground_state": {"method": "r²SCAN", "program": "dft", "energy_above_hull_meV_per_atom": 21, "magnetic_order": "none"}, "notes_on_the_results": {"notes": ["The bands have a gap of 2.93 eV, against a gap of 2.94 eV without spin–orbit coupling.", "Within 0.3 eV of their bottom, the conduction bands have minima at Γ (one valley), at a point near k = (0.54, 0.37, 0.19) (one valley, 0.24 eV higher) and at the zone-boundary point k = (0.5, 0.5, 0) (one valley, 0.27 eV higher). Here k is in the reciprocal axes of the conventional cell. Valleys with a barrier of under 15 meV between them count as one.", "The highest power factor is sought among the dopings of 10¹⁷ to 10²¹ per cm³ that give the coefficient the carriers' own sign, and leave the Fermi level within 0.5 eV of the gap. At 600 and 900 K it is still rising at one of those limits.", "The remaining notes are on the crystal's structure and ground state.", "The crystal lies 21 meV per atom above another structure of this formula, a measured one (COD 9013518) in space group I4_1/amd."], "on_the_method": {"known_error": "In our only tests with gaps over 1 eV in r²SCAN, on three oxides and TiCoSb, whose gaps reach 2.2 eV, it fell short of all 14 measured coefficients, typically by a third."}}, "run_times": {"this_property": ["r²SCAN+SOC single point with band energies, 2 runs (12 atoms, 75 k-points): 10 s (bands at 49 k-points) and 11 s (bands at 75 k-points) on 16 vCPUs (AMD EPYC).", "BoltzTraP2, band interpolation and Boltzmann transport (12 atoms, 16 bands, 104 irreducible k-points): 10 s on 4 vCPUs (AMD EPYC).", "BoltzTraP2, band interpolation and search for valleys (12 atoms, 16 bands, 104 irreducible k-points): 2 s on 4 vCPUs (AMD EPYC).", "Together these used 6.4 vCPU-minutes."]}}